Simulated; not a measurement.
{"formula": "La2MgGa3Al4", "space_group": "P-4m2", "property": "relaxed structure and formation energy", "method": {"name": "r²SCAN", "program": "dft", "known_error": "On alloys and other crystals with few anions or none in our tests, it missed measured formation enthalpies by 0.05 eV per atom and volumes by 1.5% on average. Its competing phases and elements may have used any of our builds. Put on one zero, their energies agreed within 0.13 meV per atom in nine of ten, but about one magnetic run in fifty ended in another state."}, "notes": ["A learned potential took the relaxation's first steps, and DFT finished it. No distortion of lower symmetry was looked for, except any that an order of spins or orbitals brings, so the crystal may be unstable against one.", "The hull is built from a list of measured and predicted phases of these elements, in the same method. Most of those were relaxed by a learned potential and then loosely by DFT, which in a few left the potential's cell as it was.", "The states at the Fermi level are averaged over about 0.1 eV.", "A label such as Ga1 counts that element's sites, in the structure's order.", "Our list of phases has no other structure of this formula, so none was compared."], "structure": {"cell": {"a": 4.339, "c": 11.213}, "sites": [["La", "2g", 0, 0.5, 0.2559], ["Mg", "1a", 0, 0, 0], ["Ga", "1b", 0.5, 0.5, 0], ["Ga", "2g", 0, 0.5, 0.6318], ["Al", "1c", 0.5, 0.5, 0.5], ["Al", "1d", 0, 0, 0.5], ["Al", "2g", 0, 0.5, 0.8567]], "relaxed_in": "r²SCAN", "before_relaxation": {"source": "a calculated one from the Alexandria database", "space_group": "P-4m2", "cell": {"a": 4.35, "c": 11.293}, "sites": [["La", "2g", 0, 0.5, 0.2549], ["Mg", "1a", 0, 0, 0], ["Ga", "1b", 0.5, 0.5, 0], ["Ga", "2g", 0, 0.5, 0.633], ["Al", "1c", 0.5, 0.5, 0.5], ["Al", "1d", 0, 0, 0.5], ["Al", "2g", 0, 0.5, 0.8571]]}}, "values": {"formation_energy_eV_per_atom": -0.464, "energy_above_hull_meV_per_atom": 47, "cohesive_energy_eV_per_atom": 3.71, "band_gap_eV": 0.0, "states_at_fermi_level_per_eV_per_atom": 0.58, "unenhanced_sommerfeld_coefficient_mJ_per_K2_per_mol_of_atoms": 1.37, "density_g_per_cm3": 4.87, "volume_Å3_per_atom": 21.12, "magnetic_order": "none", "dimensions_of_bonding": 3, "is_polar": false, "nearest_neighbours_Å": {"Ga–Al": 2.52, "Mg–Al": 2.7, "La–Ga": 3.32}, "neighbours": {"La": "6 Ga (4 at 3.32 and 2 at 3.60 Å), 8 Al (4 at 3.32 and 4 at 3.49 Å) and 2 Mg at 3.60 Å", "Mg": "4 Al at 2.70 Å, 4 Ga at 3.07 Å and 4 La at 3.60 Å [distorted cuboctahedron]", "Ga1": "4 Al at 2.70 Å, 4 Mg at 3.07 Å and 4 La at 3.60 Å [distorted cuboctahedron]", "Ga2": "5 Al (1 at 2.52 and 4 at 2.63 Å) and 4 La at 3.32 Å", "Al1 and Al2": "4 Ga at 2.63 Å, 4 Al at 3.07 Å and 4 La at 3.49 Å [distorted cuboctahedron]", "Al3": "3 Ga (1 at 2.52 and 2 at 2.70 Å), 2 Mg at 2.70 Å and 4 La at 3.32 Å"}, "lowest_mixture_of_other_formulas": [{"formula": "LaGaAl3", "space_group": "I4mm", "share_of_atoms": 0.5, "formation_energy_eV_per_atom": -0.469, "structure_is_from": "Alexandria"}, {"formula": "LaMgGa2Al", "space_group": "I-4m2", "share_of_atoms": 0.5, "formation_energy_eV_per_atom": -0.552, "structure_is_from": "OQMD"}], "energy_above_that_mixture_meV_per_atom": 47}, "notes_on_the_results": {"notes": ["The formation energy is relative to double hcp La, hcp Mg, α-Ga and fcc Al.", "No lower state came from starting with parallel or opposed spins."]}, "run_times": {"relaxation_and_ground_state": ["The learned potential PET-MAD, first guess at the structure, which DFT may not use (10 atoms): 13 s on 4 vCPUs (Intel Xeon).", "r²SCAN single point, 8 runs: from 10 s (10 atoms, 144 k-points, light settings) to 35 s (20 atoms, 72 k-points, spin-polarised, light settings) on 4 vCPUs (AMD EPYC), summing to 3.0 min.", "r²SCAN single point, 2 runs (20 atoms, 72 k-points, spin-polarised, light settings): 12 to 13 s each on 16 vCPUs (AMD EPYC).", "r²SCAN relaxation, 2 runs (10 atoms, 5 steps): 12 s (196 k-points) and 15 s (384 k-points) on 16 vCPUs (AMD EPYC).", "r²SCAN single point with band energies (10 atoms, 200 k-points, bands at 121 k-points): 13 s on 16 vCPUs (AMD EPYC).", "Together these used 30 vCPU-minutes."]}}